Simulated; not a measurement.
{"formula": "Zr5Sn3N", "space_group": "P6_3/mcm", "property": "Mössbauer parameters", "of": {"nucleus": "119Sn"}, "method": {"name": "r²SCAN", "program": "dft", "known_error": "In our tests its isomer shifts missed 27 measured ones by 0.12 mm/s on average, and its splittings were typically a quarter off, and too large for tin(II)."}, "notes": ["The parameters are for atoms at rest. Velocities are for the γ ray of 23.87 keV. The splitting has the sign of eQVzz, for the excited level's tabulated quadrupole moment Q of −132 mb (Stone, IAEA, INDC(NDS)-0833, 2021).", "The isomer shift is against CaSnO₃ or SnO₂, from the density at the nucleus by a straight line that is fitted to the measured shifts of 27 sites. How well it ranks similar crystals hasn't been tested.", "Spin–orbit coupling is left out, which can move the gradients at and beside Sn. In our tests it moved some heavy elements' by next to nothing, and Bi's in Bi₂Se₃ by over half."], "values": {"sites": {"Sn": {"isomer_shift_mm_per_s": 1.71, "quadrupole_splitting_mm_per_s": 1.44, "Vzz_1e21_V_per_m2": -15.9, "asymmetry": 0.77, "Vzz_axis": "at right angles to c"}}}, "structure": {"cell": {"a": 8.451, "c": 5.781}, "sites": [["Zr", "4d", "1/3", "2/3", 0], ["Zr", "6g", 0.2205, 0, 0.25], ["Sn", "6g", 0.5946, 0, 0.25], ["N", "2b", 0, 0, 0]], "relaxed_in": "r²SCAN", "starting_structure": "a calculated one from the Materials Project"}, "ground_state": {"method": "r²SCAN", "program": "dft", "energy_above_hull_meV_per_atom": 0, "magnetic_order": "none"}, "notes_on_the_results": {"notes": ["By Löwdin's projections, Sn's valence shell holds 1.32 s and 3.14 p electrons, of which the p orbital along the axis of Vzz holds 1.13 electrons, and the two across it 1.00 each on average. These counts move charge from anions to cations, so they compare only between sites with like neighbours, and to about 0.03 electron. In our tests an imbalance of under 0.2 electron followed the gradient poorly. In a few test crystals an s electron was worth about +3.6 mm/s of shift, and a p electron −0.4."]}, "run_times": {"this_property": ["r²SCAN single point with electric field gradients, 2 runs (18 atoms): 9 s (324 k-points) and 13 s (704 k-points) on 16 vCPUs (AMD EPYC).", "r²SCAN single point (18 atoms, 324 k-points): 11 s on 16 vCPUs (AMD EPYC).", "Together these used 8.8 vCPU-minutes."]}}